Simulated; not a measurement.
{"film": "amorphous InGaZnO₄ of low density (4.75 g/cm³)", "defect": "one H in an oxygen vacancy", "series": "Single H atoms in oxygen vacancies in amorphous InGaZnO₄ of low density (4.75 g/cm³), from site to site", "method": "Plane-wave PAW DFT in our DFT code, at the one k-point (¼, ¼, ¼) and at the film's own fixed lattice. r²SCAN found the structures, with the middle of a smooth cutoff at 330 eV in the searches and then at 540 eV. HSE06, DD-PBE0 and HISS are single points at those structures, at 510 eV. DD-PBE0 has 1/ε∞ = 0.337 of exact exchange, by the film's calculated ε∞, and HISS is a double range-separated hybrid. An even number of electrons was relaxed without spin, and then tested for a lower magnetic state in r²SCAN, but in the hybrids only at saddles with a narrow gap. \"HSE06, relaxed\" is no single point, but has each structure converged again in HSE06. At each charge DFT relaxed starting structures about the site, and for a full shell that stayed there a learned potential proposed more. The lowest form at the site was taken, which needn't be the lowest in the cell. Where hops were searched, it then settled, step by step, into any lower minimum that it reaches with its electrons kept, either over less than 0.2 eV or, if that minimum is no hop away, by a way no higher than its lowest hop. Values are for the settled form unless they say otherwise. Only forms with the H on metal were searched, and a hydroxyl beside trapped electrons may lie lower. Further electrons count as the defect's if a metal within 4.2 Å of the H has a good share of them, so their trap may be a new bond beside it. Some starts at −1 moved metals or an O by 1 to 3 Å to make room for one, and how fast such a form arises is unknown. The learned potential followed up only the first round of those starts, and only where that gave a new or lower form. A formation energy has the Fermi level at the conduction edge, counts O from ½O₂ and H from ½H₂ at rest, and has Kumagai and Oba's correction for a charge's images. A level (q/q′) is the Fermi level at which those charges tie. Levels are counted from the same method's conduction edge in the perfect cell, with its atoms at rest, so a negative one is in the gap and a positive one in the band. That edge is at Γ, from a 2×2×2 mesh. Electrons that spread over more than a quarter of the atoms are the band's, and give no value. Atoms' shares and charges, lengths and harmonic wavenumbers are r²SCAN's. A free energy adds the ideal gas and three modes for each atom that comes or goes, and no other change in the film's vibrations or edges. To see whether the glass itself had relaxed, each full shell's form was undone, with any missing O put back in the best of up to 25 holes. A form one hop away wasn't, and may include such a gain. It's the end of one of the lowest few hops, and others may end lower. In, Ga and Zn count as bonded to O within 2.65, 2.35 and 2.5 Å, and to H within 2.45, 2.2 and 2.25. A bond to O is broken or made if it passes that by 0.15 Å on both sides. Coordinates are in Å from the O, the vacant site, the H or the middle of two H.", "film's_making": "The film is modelled by 8 cubic, periodic and stoichiometric cells of 168 atoms, with no surface and no hydrogen of their own. A learned potential cooled each from a melt, at 10 K/ps from 1,900 to 700 K, in a swollen box that it then released, which left it less dense, with wider voids. r²SCAN relaxed the cells to zero pressure, though a cube keeps a shear stress of about 1 GPa, and aged them: it put a vacancy (neutral, and +2) or a proton at each O, or a hydride beside each metal atom, relaxed, undid that and relaxed again, and kept any form that was over 0.04 eV lower with no O–O or metal–metal bond. A wider search can still find lower ones. A sputtered or ALD film isn't made so, and its structure may differ.", "known_errors": "At 34 sites r²SCAN's search was repeated with twice the effort and another seed. Of their 60 forms, 49 kept their energy within 0.05 eV. Seven came out lower, by up to 0.4 eV (about 30% of r²SCAN's gap), and four higher, by up to 0.75. Forms in five compositions were relaxed again in cells eight times as large, in r²SCAN at the lower cutoff and with no new search. Some bare vacancies then gave their electrons to the band, and fell by 0.4 to 1.5 eV (30% of r²SCAN's gap or more), so the small cell can hold forms that a film wouldn't. They were all three neutral ones whose filled level lay within 0.3 eV of the conduction edge, three of 13 from there to 0.7, and seven of nine at +1 within 0.6, but none of 13 deeper forms. With electrons kept at the defect, 39 levels moved by 0.05 eV (root mean square; 4% of that gap), and 81 formation energies by 0.06, but 20 others, in which more than five atoms move over 0.5 Å, by 0.18 (15%). At the same structures, 16 r²SCAN levels differed in VASP by 0.04 eV, and 40 formation energies by 0.07 (root mean squares; 3 and 5% of the gap). From each method's conduction edge, 29 levels lay on average 0.57 eV higher in r²SCAN than in the RPA with G₀W₀'s edge, and 0.40 higher in HSE06 (19 and 14% of G₀W₀'s gap). DD-PBE0's and HISS's differed from the RPA's by 2 and 5% of it (root mean squares), though their gaps are 17% wider. Those tests were made before starts that rearrange the film were added at −1. With about twice the starts, that form's energy then stayed within 0.05 eV at 11 of 16 sites, fell at two, by up to 0.7 eV (about half of r²SCAN's gap), and rose at three, by up to 0.5. In cells eight times as large, 20 forms with two electrons trapped beside one H were relaxed again too. Five of the nine whose filled level lay over r²SCAN's conduction edge or within 0.3 eV of it gave them to the band, but none of 11 deeper ones. With their electrons kept, their levels moved by 0.05 eV (root mean square; 3% of r²SCAN's gap). ", "lab_check": "We found no measured thermodynamic level or formation energy of this defect in an amorphous film, so those and their trends with composition are unchecked. In crystalline ZnO, r²SCAN makes H on an O site a shallow donor, as is observed. Five of hydrogen's harmonic wavenumbers in crystalline ZnO and In₂O₃ were 5.3% from measured ones in r²SCAN (root mean square, with the stretches' anharmonicity taken out), which just misses our bar of 5%. This defect's two were 8% low and 5% high. HSE06's gap of amorphous InGaZnO₄ is 21% under measured ones, and DD-PBE0's and HISS's are 8 to 9% over.", "cell": {"atoms": "In24 Ga24 Zn24 O96", "side_Å": 13.91, "film's_density_g/cm³": 4.75}, "site": "cell 2, site 110 (In2Ga), an O that was chosen at random, apart from its cell's others", "that_O_in_the_perfect_film": {"its_metals_(and_how_many_O_each_has)": "Ga at 1.83 Å (4 O), In at 2.14 Å (6 O), In at 2.14 Å (5 O)", "Bader_charge_e": -1.3, "electron's_potential_energy_over_the_mean_at_O_eV": 0.16, "atoms_within_3.5_Å_xyz": "O 0.00 0.00 0.00; Ga 0.16 0.06 1.82; In -1.40 -0.04 -1.62; In 2.11 0.10 -0.35; O 1.85 0.88 1.72; O 0.36 -0.64 -2.66; O -2.33 1.49 -0.47; O 0.68 -1.64 2.25; O 2.07 -2.02 -0.78; O -1.05 0.68 3.03; O 2.24 1.63 -1.77; Zn 1.43 -2.89 0.96; O -2.71 -1.79 -0.90; Zn -1.26 2.95 -1.05; Ga 1.00 -2.31 -2.29; O -0.90 1.82 -2.84"}, "cell's_gap_eV": {"r²SCAN": 1.58, "HSE06": 2.71, "DD-PBE0": 4.26, "HISS": 3.59, "HSE06, relaxed": 2.72}, "calculated_static_permittivity_in_the_correction": 8.0, "charges": [{"charge": "+1", "starting_structures": "24", "hydrogen_is": "H on metal", "hydrogen": [{"nearest_O_Å": 2.595, "its_metals": "Ga at 1.59 Å (3 O), In at 2.33 Å (5 O)", "Bader_charge_e": -0.45}], "from_the_chosen_site_Å": 0.88, "film's_change": {"furthest_move": "O by 0.60 Å", "move_over_0.5_Å": "1 O"}, "atoms_within_3.5_Å_xyz": "H 0.00 0.00 0.00; Ga 0.67 0.42 1.38; In -1.00 0.47 -2.05; O -1.52 1.98 -0.71; O 1.03 0.06 -2.51; O 1.51 -1.07 2.00; O 2.16 1.48 0.92; O -2.19 -1.26 -1.33; O -0.43 1.14 2.65; In 2.88 0.62 -0.90; O 2.66 -1.48 -1.04; Zn 2.05 -2.40 0.69; Zn -3.02 -1.24 0.39; In -1.12 -3.06 -0.87; Ga 1.55 -1.74 -2.53", "H's_wavenumbers_cm⁻¹": [1794, 692, 603], "formation_energy_eV": {"r²SCAN": 3.33, "HSE06": 3.43, "DD-PBE0": 4.12, "HISS": 4.02, "HSE06, relaxed": 3.43}, "of_which_the_images'_correction_in_r²SCAN_eV": 0.16, "to_add_for_a_free_energy_eV": {"for its H, against 0.05 bar of H₂": {"100 °C": 0.3, "250 °C": 0.42}, "note": "Those two gases can't be in equilibrium together. In H₂, water sets a far lower potential for O, which wasn't calculated."}}, {"charge": "0", "starting_structures": "11, of which 6 gave electrons to the conduction band", "hydrogen_is": "H on metal", "hydrogen": [{"nearest_O_Å": 2.772, "its_metals": "In at 1.86 Å (4 O), In at 2.02 Å (5 O)", "Bader_charge_e": -0.46}], "trapped_electrons": {"of_the_highest_filled_level": "Ga with 3 O has 27% (and gains 0.43 e), In with 5 O has 6% (and gains 0.09 e)", "closest_of_those_metals": "Ga–In at 3.12 Å, against 2.92 in the perfect film"}, "from_the_chosen_site_Å": 1.92, "film's_change": {"furthest_move": "Zn by 1.90 Å", "move_over_0.5_Å": "1 Zn and 3 O", "bonds_broken": "1 In–O and 1 Zn–O", "bonds_made": "1 Ga–O and 1 Zn–O"}, "trapped_electrons'_Kohn–Sham_level_eV": {"r²SCAN": -0.22, "HSE06": -0.63, "DD-PBE0": -1.85, "HISS": -1.03, "HSE06, relaxed": -0.8}, "formation_energy_eV": {"r²SCAN": 4.21, "HSE06": 4.18, "DD-PBE0": 4.33, "HISS": 4.62, "HSE06, relaxed": 4.17}}, {"charge": "−1", "starting_structures": "63, of which 26 gave electrons to the conduction band, 3 trapped their charge elsewhere in the film and 5 went to another place or bonding", "hydrogen_is": "H on metal", "hydrogen": [{"nearest_O_Å": 2.767, "its_metals": "In at 1.85 Å (4 O), In at 2.04 Å (5 O)", "Bader_charge_e": -0.45}], "trapped_electrons": {"of_the_highest_filled_level": "In with 4 O has 20% (and gains 0.69 e), Ga with 3 O has 16% (and gains 0.53 e)", "closest_of_those_metals": "In–Ga at 2.65 Å, against 2.92 in the perfect film"}, "from_the_chosen_site_Å": 1.91, "film's_change": {"furthest_move": "Zn by 1.89 Å", "move_over_0.5_Å": "1 Zn, 4 O and 1 Ga", "bonds_broken": "2 In–O and 1 Zn–O", "bonds_made": "1 Ga–O and 2 Zn–O"}, "atoms_within_3.5_Å_xyz": "H 0.00 0.00 0.00; In -0.20 1.35 -1.25; In -0.39 -2.00 -0.13; O -2.22 -1.37 -0.92; O 1.76 0.91 -1.99; O 0.99 -2.11 -1.76; O -0.91 2.81 0.10; O 1.84 -0.22 2.46; O -1.37 0.52 -2.72; Ga 2.29 -0.87 -1.92; O 1.24 -2.74 1.05; Ga 1.69 1.61 2.26; O -1.59 -2.41 1.66; Zn 2.70 -1.52 1.31; O 3.36 -0.64 -0.41", "H's_wavenumbers_cm⁻¹": [1401, 850, 642], "trapped_electrons'_Kohn–Sham_level_eV": {"r²SCAN": -1.01, "HSE06": -1.73, "DD-PBE0": -3.07, "HISS": -2.32}, "formation_energy_eV": {"r²SCAN": 3.99, "HSE06": 3.73, "DD-PBE0": 3.3, "HISS": 3.91}, "of_which_the_images'_correction_in_r²SCAN_eV": 0.12, "to_add_for_a_free_energy_eV": {"note": "Those two gases can't be in equilibrium together. In H₂, water sets a far lower potential for O, which wasn't calculated."}}], "level_(+1/−1)_from_the_conduction_edge_eV": {"r²SCAN": 0.33, "HSE06": 0.15, "DD-PBE0": -0.41, "HISS": -0.05}, "stable_charge_at_the_conduction_edge,_before_any_hop": {"r²SCAN": "+1", "HSE06": "+1", "DD-PBE0": "−1", "HISS": "−1"}, "those_methods_agree_on_it": false, "formation_energy_of_this_site's_vacancy_with_no_H,_before_any_settling_elsewhere,_by_charge_eV": {"+2": {"r²SCAN": 4.36, "HSE06": 4.7, "DD-PBE0": 6.1, "HISS": 5.78}, "0": {"r²SCAN": 3.78, "HSE06": 3.66, "DD-PBE0": 3.88, "HISS": 4.2}}, "energy_of_filling_it_from_H₂,_for_each_H,_with_electrons_at_the_conduction_edge_eV": {"from charge 0 to +1": {"r²SCAN": -0.46, "HSE06": -0.24, "DD-PBE0": 0.23, "HISS": -0.18}, "from charge +2 to +1": {"r²SCAN": -1.04, "HSE06": -1.27, "DD-PBE0": -1.98, "HISS": -1.76}}, "notes": ["At charge 0, in r²SCAN, the highest filled level lies over the conduction edge or within 0.6 eV of it, so in a larger cell the band may take its electrons.", "At charge −1, relaxing in HSE06 led to another structure, with a move of 0.6 Å, so that has no value.", "At charge −1, a start in which the vacancy or its H went to another place or bonding lay 0.2 eV lower in the search."], "note_on_the_runs": "A run of rough relaxations has up to four, with the time of all and the steps of the longest.", "run_times": ["rough r²SCAN relaxations of a search, in our DFT code, 11 runs (168 atoms): 72 to 438 s each on 8 vCPUs (AMD EPYC).", "relaxations with a learned potential, and not DFT, 2 runs (168 atoms): 5 to 6 s each on one shared H100.", "rough r²SCAN relaxations of a search, in our DFT code, 32 runs (168 atoms): 184 to 2,736 s each on 4 vCPUs (AMD EPYC, Intel Xeon).", "r²SCAN relaxation and single point, in our DFT code, 4 runs (168 atoms): 234 to 1,029 s each on 8 vCPUs (AMD EPYC, Intel Xeon).", "single points in HSE06, DD-PBE0, HISS, with the search for lower states, in our DFT code, 2 runs (168 atoms): 40 to 43 s each on one H200.", "HSE06 relaxation and single point, in our DFT code, 2 runs (168 atoms): 22 to 26 s each on one H200.", "r²SCAN force constants by finite differences, in our DFT code, 3 runs (168 atoms): 237 to 355 s each on 8 vCPUs (AMD EPYC).", "single points in HSE06, DD-PBE0, HISS, with the search for lower states, in our DFT code, 2 runs (168 atoms): 68 to 151 s each on one H100.", "HSE06 relaxation and single point, in our DFT code, 2 runs (168 atoms): 38 to 54 s each on one H100.", "the molecule O₂ in each method, in our DFT code (2 atoms): 75 s on one H200.", "the molecule H₂ in each method, in our DFT code (2 atoms): 55 s on one H200.", "rough r²SCAN relaxations of a search, in our DFT code (168 atoms): 14 s on one H200.", "r²SCAN relaxation and single point, in our DFT code (168 atoms): 16 s on one H200.", "single points in r²SCAN, HSE06, DD-PBE0, HISS, with the search for lower states, in our DFT code (168 atoms): 138 s on one H200.", "single points in HSE06, with the search for lower states, in our DFT code (168 atoms): 42 s on one H200."]}